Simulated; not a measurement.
{"property": "energy of a planar fault", "host": "SiC", "host_structure": "6H", "fault": "single Shockley stacking fault (4,2) on (0 0 0 1)", "condition": "−3% of normal strain", "series": ["The single Shockley stacking fault (4,2) on (0 0 0 1) in 6H-SiC, by normal strain"], "definition": "The energy is the excess over the perfect crystal, for each unit of the fault's area. The fault's numbers are Zhdanov's, counted towards the Si face. The strain lies along the normal, with the plane's lattice held. Every functional's energy is at r²SCAN's constant normal stress, and counts the work done against that, which is most of the strain's effect, so their agreement on it says little.", "method": "r²SCAN, with plane waves and PAW, in a periodic cell of 36 atoms with no vacuum, and one fault in its 44 Å. The stacking defines the structure, so none was searched for. The atoms and the cell relaxed along the normal, keeping the threefold symmetry. The plane waves faded out smoothly about a cutoff of 390 eV, with Gaussian smearing of 0.01 eV, and energies are taken to zero width. It was relaxed on 9×9×1 k-points, and its energy is on 15×15×1. The DFT code's search for lower electronic states ran on each final structure, and included magnetic ones. HSE06, PBEsol and LDA repeated it as single points on r²SCAN's structures, at 390, 390 and 390 eV. The structures were scaled by 1.000 for PBEsol and 0.994 for LDA, which brings the pure host to that functional's own volume. HSE06 took the coarser mesh, and its energies add r²SCAN's change from that to the finer one. TASK gave band edges alone. There is no spin–orbit coupling, and no vibration or temperature. Neighbours are listed out to 2.30 Å, or to 1.22 times the nearest one's distance if that is more.", "known_errors": "Against measured intrinsic, I2 and single Shockley faults in 20 semiconductors, the median error was 10% (6 mJ/m²) in r²SCAN, 11% in HSE06, 18% in PBEsol and 29% in LDA. r²SCAN missed by a factor of 1.7 to 4.6 in ZnO, where it was low, and in GaN, InN, BeO, ZnS and ZnSe, where it was high. Other stackings' energies weren't checked. Cells half as long again moved 14 faults' energies by 1.2 mJ/m² (0.5%) on average, and at most by 9 (2.5%). The effect of strain or of carriers hasn't been checked against measurements.", "fault_energy_mJ_per_m2": {"r2SCAN": 2.5, "HSE06": 2.2, "PBEsol": 3.2, "LDA": 3.2}, "agreement": "The methods agree on the sign. They span 1, or 36% of their mean size.", "band_edges": {"about": "These are one-electron levels of the repeated cell, with no exciton. Each shift is from the perfect crystal's edge, aligned by the atoms' potentials midway between faults, and a narrowing over the gap means that the bands overlap. r²SCAN looked for the edges at the crystal's valleys and along lines of the plane's zone, and the other functionals took its best k-points, which are in the cell's first two reciprocal vectors. A share is a level's within 10 Å of a fault's middle, where 44% of the atoms lie. A level that the fault binds weakly or repels depends on the faults' spacing, and on the field that their steps of potential leave between them. A shift away from the gap comes from the repetition, and a lone fault has none. Against 12 measured falls of an exciton's energy at stacking faults, HSE06's narrowing had a median error of 23% (0.03 eV). It was within 15% for six of seven faults in 4H-SiC and 78% too large for the (4,1) fault, and 31 to 52% too small in GaN, ZnO and GaAs. Other boundaries' levels weren't checked. Cells half as long again moved five narrowings by 0.02 eV (14%) on average, and more than doubled 3C-SiC's, which is polar.", "HSE06": {"perfect_gap_eV": 2.748, "narrowing_eV": 0.24, "last_filled_level": {"shift_eV": -0.009, "share_near_a_fault": 0.41, "k_in_the_plane": [0.0, 0.0]}, "first_empty_level": {"shift_eV": -0.249, "share_near_a_fault": 0.97, "k_in_the_plane": [0.5, 0.0]}}, "r2SCAN": {"perfect_gap_eV": 2.219, "narrowing_eV": 0.235, "last_filled_level": {"shift_eV": -0.009, "share_near_a_fault": 0.41, "k_in_the_plane": [0.0, 0.0]}, "first_empty_level": {"shift_eV": -0.244, "share_near_a_fault": 0.97, "k_in_the_plane": [0.5, 0.0]}}, "TASK": {"perfect_gap_eV": 2.521, "narrowing_eV": 0.245, "last_filled_level": {"shift_eV": -0.01, "share_near_a_fault": 0.41, "k_in_the_plane": [0.0, 0.0]}, "first_empty_level": {"shift_eV": -0.255, "share_near_a_fault": 0.97, "k_in_the_plane": [0.5, 0.0]}}, "agreement_on_the_narrowing": "The methods agree on the sign. They span 0.01, or 4% of their mean size."}, "rise_in_an_electron's_potential_energy_across_the_fault_towards_the_cation_face_eV": {"r2SCAN": 0.001, "HSE06": 0.0, "PBEsol": 0.001, "LDA": 0.001}, "at_the_fault_r2SCAN": {"energy_for_each_cell_of_the_plane_meV": 1.3, "area_of_that_cell_ang2": 8.21, "on_the_coarser_mesh_mJ_per_m2": 2.5, "expansion_along_the_normal_ang": -0.001, "layers_by_cubic_or_hexagonal_stacking": "hcchcchccchchcchcc", "nearest_inequivalent_atoms": [{"element": "C", "height_ang": -3.96, "stacking": "cubic", "neighbours_ang": "1 Si at 1.849, 3 Si at 1.873", "bader_charge_e": -2.92}, {"element": "Si", "height_ang": -3.37, "stacking": "cubic", "neighbours_ang": "1 C at 1.849, 3 C at 1.873", "bader_charge_e": 2.92}, {"element": "C", "height_ang": -1.52, "stacking": "cubic", "neighbours_ang": "1 Si at 1.849, 3 Si at 1.873", "bader_charge_e": -2.92}, {"element": "Si", "height_ang": -0.93, "stacking": "cubic", "neighbours_ang": "1 C at 1.848, 3 C at 1.873", "bader_charge_e": 2.92}, {"element": "C", "height_ang": 0.92, "stacking": "cubic", "neighbours_ang": "1 Si at 1.848, 3 Si at 1.875", "bader_charge_e": -2.92}, {"element": "Si", "height_ang": 1.51, "stacking": "hexagonal", "neighbours_ang": "1 C at 1.853, 3 C at 1.875", "bader_charge_e": 2.92}, {"element": "C", "height_ang": 3.37, "stacking": "hexagonal", "neighbours_ang": "1 Si at 1.853, 3 Si at 1.872", "bader_charge_e": -2.92}, {"element": "Si", "height_ang": 3.95, "stacking": "cubic", "neighbours_ang": "1 C at 1.848, 3 C at 1.872", "bader_charge_e": 2.93}]}, "perfect_crystal_r2SCAN": {"space_group": "P6_3mc (186)", "unstrained_cell_to_which_the_indices_refer": {"a_ang": 3.079, "b_ang": 3.079, "c_ang": 15.107, "alpha": 90.0, "beta": 90.0, "gamma": 120.0}, "bulk_modulus_at_fixed_shape_and_sites_GPa": 227, "unstrained_gap_eV": 2.4, "stress_xx_yy_zz_GPa_tension_positive": [-1.9, -1.9, -18.3], "atoms": [{"element": "C", "neighbours_ang": "1 Si at 1.853, 3 Si at 1.872", "bader_charge_e": -2.92}, {"element": "Si", "neighbours_ang": "1 C at 1.849, 3 C at 1.872", "bader_charge_e": 2.93}, {"element": "Si", "neighbours_ang": "1 C at 1.848, 3 C at 1.873", "bader_charge_e": 2.92}, {"element": "Si", "neighbours_ang": "1 C at 1.853, 3 C at 1.875", "bader_charge_e": 2.92}]}, "structure_r2SCAN": {"space_group": "R3m (160)", "cell_ang": [[3.079, 0.0, 0.0], [1.539, 2.666, 0.0], [-1.539, -0.889, 43.961]], "atoms_ang": ["Si 0.000 0.000 0.002", "C 0.000 0.000 1.855", "Si 1.539 0.889 2.444", "C 1.539 0.889 4.292", "Si 3.079 1.777 4.883", "C 3.079 1.777 6.732", "Si 0.000 0.000 7.329", "C 0.000 0.000 9.182", "Si 3.079 1.777 9.770", "C 3.079 1.777 11.619", "Si 1.539 0.889 12.210", "C 1.539 0.889 14.059", "Si 0.000 0.000 14.656", "C 0.000 0.000 16.509", "Si 1.539 0.889 17.097", "C 1.539 0.889 18.946", "Si 3.079 1.777 19.537", "C 3.079 1.777 21.386", "Si 0.000 0.000 21.977", "C 0.000 0.000 23.825", "Si 1.539 0.889 24.422", "C 1.539 0.889 26.276", "Si 0.000 0.000 26.863", "C 0.000 0.000 28.711", "Si 3.079 1.777 29.309", "C 3.079 1.777 31.162", "Si 0.000 0.000 31.751", "C 0.000 0.000 33.599", "Si 1.539 0.889 34.190", "C 1.539 0.889 36.039", "Si 3.079 1.777 36.636", "C 3.079 1.777 38.489", "Si 1.539 0.889 39.077", "C 1.539 0.889 40.926", "Si 0.000 0.000 41.517", "C 0.000 0.000 43.366"]}, "run_times": ["r²SCAN relaxation of the perfect crystal, in the DFT code (12 atoms): 18 s on 8 vCPUs (AMD EPYC).", "r²SCAN relaxation of a fault, with single points of it and of the perfect crystal, in the DFT code (36 atoms): 124 s on 16 vCPUs (AMD EPYC 9R45).", "HSE06 single points on r²SCAN's structures, in the DFT code (36 atoms): 294 s on 16 vCPUs (AMD EPYC 9755).", "PBEsol search for the perfect crystal's volume, in the DFT code (12 atoms): 4 s on 8 vCPUs (AMD EPYC).", "PBEsol single points on r²SCAN's structures, in the DFT code (36 atoms): 80 s on 16 vCPUs (AMD EPYC 9755).", "LDA search for the perfect crystal's volume, in the DFT code (12 atoms): 7 s on 8 vCPUs (AMD EPYC).", "LDA single points on r²SCAN's structures, in the DFT code (36 atoms): 68 s on 16 vCPUs (Intel Xeon).", "TASK single points on r²SCAN's structures, in the DFT code (36 atoms): 131 s on 16 vCPUs (Intel Xeon)."]}